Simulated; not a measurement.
{"formula": "Cs2LiPS4", "space_group": "Fddd", "property": "effective masses", "method": {"name": "r²SCAN+rVV10 without spin–orbit coupling or phonons, as the bare bands' conductivity masses, averaged over each edge's carriers at 300 K", "program": "The DFT code and BoltzTraP2 26.3.1", "known_error": "In our tests against HSE06 with spin–orbit coupling, r²SCAN's mean masses were 8% off for the electrons of 12 semiconductors and 13% off for the holes of nine, which were mostly too light."}, "notes": ["A carrier's mass is the harmonic mean over directions.", "The distance to the next band is the least at one k-point, among the states within 0.1 eV of the edge.", "The remaining notes are on the crystal's structure and ground state.", "The gap in r²SCAN+rVV10 is typically 20 to 30% too narrow, by our tests."], "caution": "The crystal's structure or ground state is in some doubt; see the notes after the results.", "values": {"electron_mass_mₑ": 0.97, "electron_masses_by_direction_mₑ": {"along b": 0.72, "along a": 1.1, "along c": 1.2}, "electron_density_of_states_mass_mₑ": 0.94, "effective_density_of_conduction_states_at_300_K_per_cm3": 2.3e+19, "conduction_bottom_at": "Γ", "distance_to_the_next_conduction_band_eV": 0.21, "hole_mass_mₑ": 2.6, "hole_masses_by_direction_mₑ": {"along b": 2.0, "along a": 2.0, "along c": 8.6}, "hole_density_of_states_mass_mₑ": 3.4, "effective_density_of_valence_states_at_300_K_per_cm3": 1.6e+20, "valence_top_at": "Γ", "distance_to_the_next_valence_band_eV": 0.0}, "structure": {"origin_choice": 2, "cell": {"a": 5.8, "b": 13.316, "c": 24.214}, "sites": [["Cs", "16g", 0.125, 0.125, 0.3008], ["Li", "8a", 0.125, 0.125, 0.125], ["P", "8b", 0.125, 0.125, 0.625], ["S", "32h", 0.0822, 0.2868, 0.8264]], "relaxed_in": "r²SCAN+rVV10", "starting_structure": "a calculated one from the Alexandria database"}, "ground_state": {"method": "r²SCAN+rVV10", "program": "dft", "energy_above_hull_meV_per_atom": 29, "magnetic_order": "none"}, "notes_on_the_results": {"notes": ["The remaining notes are on the crystal's structure and ground state.", "The crystal lies 29 meV per atom above another structure of this formula, one from our own calculations in space group C2/c."]}, "run_times": {"this_property": ["r²SCAN+rVV10 single point with band energies, 5 runs (16 atoms, 20 k-points): from 9 s (bands at 42 k-points) to 25 s (bands at 320 k-points) on 16 vCPUs (AMD EPYC), summing to 78 s.", "BoltzTraP2, band interpolation and Boltzmann transport (16 atoms, 8 bands, 447 irreducible k-points): 4 s on 4 vCPUs (Intel Xeon).", "Together these used 21 vCPU-minutes."]}}